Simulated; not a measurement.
{"material": "amorphous Nb₀.₇B₀.₃O₂.₂ on GaN", "family": "amorphous insulators on GaN and silicon carbide", "design": {"channel": "GaN", "host": "Nb", "guest": "B", "share": 0.3, "nitrogen": 0}, "what": "one cell of amorphous Nb₀.₇B₀.₃O₂.₂", "formula": "Nb24B10O75", "method": "Quenched from the melt with the learned potential PET-MAD, which also gave the vibrations, and relaxed with its cell in r²SCAN (our DFT code). The gap with vibrations is from one snapshot, so its difference from the gap at rest is noisy. A gap is at Γ. It passes over one filled level for every 20 anions, and up to as many empty ones that are spread over fewer than ten atoms. The number of empty levels that are passed over is 0 in r²SCAN, 0 in HSE06, and in dielectric-dependent PBE0 0 at rest and 2 in the snapshot. So those four gaps may not all end on the same level. With no empty level passed over in each, and the same filled ones, the gaps would be 3.54, 4.58, 5.74 and 5.33 eV. Our DFT code is version 0.2.0, and VASP is version 6.6.1, in our patched build r10. PET-MAD gives forces in two ways, as the gradient of its energy and by a quicker direct prediction, which needn't agree with it. This cell was quenched with the gradient, and the glasses in the method's own check against measurements with the direct forces. The optical permittivity is from r²SCAN in VASP.", "check_against_measurements": {"summary": "Barriers for holes were compared with 18 photoemission values from three groups, mostly of simple oxides on GaN. A change of insulator within one group's values was 0.63 eV off, against 1.03 eV for predicting no change, but among the metal oxides alone it was hardly better than predicting no change. Barriers for electrons failed the same check (1.6 eV off, no better than no change), and oxynitrides, the interface's own dipole and the other properties are unchecked.", "properties": {"barrier for holes": {"bar": "missed, with an error in a change of 0.63 eV, where 0.5 was allowed and predicting no change gives 1.03", "least_change_taken_as_resolved": "0.65 eV"}}, "failed": {"barrier for electrons": "an error in a change of 1.63 eV, against a bar of 0.50 and 1.60 for predicting no change"}}, "known_limit": "Against 12 measured cases on GaN and SiC, ten of this method's conduction edges were within about 0.8 eV, as often high as low. MgO's was about 3 eV too low, and that of an oxide of Al and Ti 1.5 eV too high. So a change in the barrier for electrons between insulators was no better than predicting none.", "caveats": ["By our own rule, a cell is partly crystallised if its cations' strongest Bragg peak is over half a perfect crystal's. Glassy ones have 0.15 to 0.4 of it, and some lie between.", "The hybrid's gaps of these glasses can miss those of real films by about 2 eV either way. Silica's is 9.9 eV against a measured 8.9 (Afanas'ev and Stesmans, 2000), and MgO's barriers on GaN are 2.3 eV for holes and 0.1 for electrons, against a measured 1.2 and 2.8 (Supardan and colleagues, 2019)."], "quench_ps": 13.8, "partly_crystallised": false, "density_g_cm3": 3.162, "optical_permittivity_zz": 3.4, "gap_ev": {"r2scan": 3.542, "hse06": 4.576, "dielectric_dependent_pbe0": 5.745, "dielectric_dependent_pbe0_with_vibrations": 5.583}, "cations": {"B": {"anions_around": 3.1, "median_bond_angstrom": 1.371}, "Nb": {"anions_around": 5.25, "median_bond_angstrom": 1.931}}, "largest_force_left_ev_angstrom": 0.029, "structure_from_learned_potential": {"lattice_angstrom": [[12.435, 0.0, 0.0], [0.0, 12.435, 0.0], [0.0, 0.0, 12.435]], "sites_fractional": [["Nb", 0.3486, 0.7063, 0.8637], ["B", 0.006, 0.5159, 0.3289], ["Nb", 0.7604, 0.1605, 0.1723], ["O", 0.2996, 0.1388, 0.3015], ["Nb", 0.972, 0.7549, 0.7039], ["O", 0.4547, 0.6232, 0.4238], ["B", 0.6021, 0.5343, 0.2009], ["O", 0.4071, 0.2557, 0.8443], ["O", 0.0013, 0.7135, 0.117], ["O", 0.0803, 0.5121, 0.4126], ["O", 0.0885, 0.0299, 0.7486], ["Nb", 0.3582, 0.1556, 0.4504], ["O", 0.8198, 0.8742, 0.0115], ["O", 0.5758, 0.8675, 0.2347], ["O", 0.9857, 0.802, 0.4113], ["O", 0.9658, 0.1519, 0.837], ["O", 0.2991, 0.8315, 0.797], ["O", 0.5958, 0.3364, 0.6832], ["B", 0.0825, 0.948, 0.3242], ["Nb", 0.9044, 0.5274, 0.8727], ["B", 0.8878, 0.9904, 0.601], ["Nb", 0.7855, 0.8467, 0.8556], ["O", 0.5338, 0.0645, 0.8846], ["O", 0.7502, 0.1728, 0.4961], ["O", 0.1238, 0.244, 0.24], ["O", 0.8205, 0.8301, 0.2034], ["O", 0.6016, 0.4818, 0.8823], ["B", 0.9829, 0.8982, 0.462], ["Nb", 0.0057, 0.2991, 0.1983], ["O", 0.0129, 0.6751, 0.5766], ["O", 0.7875, 0.4722, 0.7539], ["O", 0.9407, 0.3814, 0.868], ["O", 0.6991, 0.7305, 0.8675], ["O", 0.3931, 0.8357, 0.3374], ["O", 0.6813, 0.2235, 0.3243], ["O", 0.0322, 0.9062, 0.0011], ["O", 0.8891, 0.209, 0.2419], ["O", 0.238, 0.1787, 0.5094], ["Nb", 0.5166, 0.7098, 0.3262], ["O", 0.0133, 0.9865, 0.4048], ["Nb", 0.0594, 0.6666, 0.4359], ["Nb", 0.9513, 0.849, 0.1268], ["O", 0.5629, 0.656, 0.6315], ["O", 0.7976, 0.9925, 0.5371], ["O", 0.6488, 0.7407, 0.0683], ["O", 0.5762, 0.8163, 0.426], ["Nb", 0.6799, 0.3886, 0.7987], ["Nb", 0.2079, 0.943, 0.7242], ["O", 0.4324, 0.6936, 0.1963], ["O", 0.3656, 0.7649, 0.5494], ["O", 0.6158, 0.9622, 0.0228], ["O", 0.9926, 0.284, 0.0456], ["Nb", 0.6895, 0.87, 0.127], ["O", 0.9659, 0.6182, 0.3177], ["O", 0.1015, 0.8186, 0.7338], ["O", 0.689, 0.964, 0.846], ["O", 0.6378, 0.2433, 0.135], ["O", 0.959, 0.9053, 0.5716], ["O", 0.198, 0.7257, 0.4257], ["O", 0.2377, 0.6407, 0.9387], ["O", 0.9063, 0.0579, 0.6814], ["O", 0.494, 0.6621, 0.9105], ["Nb", 0.6279, 0.6189, 0.9632], ["O", 0.2092, 0.7467, 0.1339], ["O", 0.6396, 0.028, 0.4395], ["Nb", 0.5182, 0.3359, 0.5516], ["Nb", 0.3753, 0.1021, 0.1812], ["Nb", 0.3434, 0.805, 0.1394], ["O", 0.8315, 0.8163, 0.7106], ["O", 0.4632, 0.2772, 0.391], ["O", 0.7343, 0.0214, 0.1972], ["O", 0.4428, 0.4631, 0.5668], ["O", 0.7538, 0.2813, 0.8752], ["O", 0.9347, 0.9633, 0.8425], ["B", 0.7312, 0.0649, 0.4925], ["Nb", 0.2879, 0.8506, 0.4519], ["Nb", 0.3929, 0.1249, 0.8849], ["O", 0.7873, 0.5633, 0.9562], ["O", 0.1544, 0.5217, 0.1394], ["O", 0.3769, 0.8048, 0.9981], ["O", 0.9472, 0.7842, 0.8769], ["O", 0.1852, 0.9247, 0.3523], ["O", 0.5697, 0.4388, 0.2482], ["O", 0.5042, 0.07, 0.2577], ["O", 0.3351, 0.9556, 0.1646], ["O", 0.0387, 0.9281, 0.2236], ["O", 0.0206, 0.5632, 0.9627], ["Nb", 0.5323, 0.9506, 0.3687], ["B", 0.6977, 0.2445, 0.4307], ["B", 0.9765, 0.0508, 0.7738], ["Nb", 0.8998, 0.2443, 0.9275], ["O", 0.6255, 0.6189, 0.2673], ["O", 0.362, 0.6284, 0.7322], ["O", 0.3042, 0.0469, 0.7838], ["O", 0.9523, 0.6158, 0.7589], ["O", 0.4442, 0.2106, 0.5786], ["O", 0.6049, 0.5389, 0.0928], ["Nb", 0.4361, 0.6256, 0.5916], ["B", 0.6127, 0.9977, 0.9196], ["O", 0.6529, 0.3354, 0.4733], ["O", 0.2314, 0.9339, 0.5781], ["B", 0.981, 0.8872, 0.9082], ["O", 0.8222, 0.1569, 0.0342], ["Nb", 0.5445, 0.292, 0.2518], ["Nb", 0.1261, 0.6275, 0.0565], ["O", 0.973, 0.4325, 0.2677], ["O", 0.4279, 0.2578, 0.1721], ["O", 0.342, 0.1242, 0.0289], ["O", 0.4057, 0.0012, 0.4536]]}, "structure_after_r2scan": {"lattice_angstrom": [[11.876, -0.318, -0.283], [-0.318, 12.473, -0.405], [-0.283, -0.405, 12.571]], "sites_fractional": [["Nb", 0.3528, 0.7132, 0.8621], ["B", 0.9752, 0.5321, 0.3016], ["Nb", 0.768, 0.1572, 0.1921], ["O", 0.2829, 0.1476, 0.2806], ["Nb", 0.9689, 0.7161, 0.7059], ["O", 0.4734, 0.6416, 0.4274], ["B", 0.6163, 0.5396, 0.2106], ["O", 0.4907, 0.2439, 0.8574], ["O", 0.0085, 0.7101, 0.1231], ["O", 0.0664, 0.53, 0.3748], ["O", 0.0877, 0.0166, 0.7599], ["Nb", 0.3293, 0.1597, 0.4374], ["O", 0.8232, 0.8572, 0.0077], ["O", 0.5512, 0.8752, 0.21], ["O", 0.9755, 0.8126, 0.4151], ["O", 0.9709, 0.1287, 0.8657], ["O", 0.3041, 0.8473, 0.809], ["O", 0.5775, 0.3143, 0.6756], ["B", 0.0809, 0.9571, 0.3232], ["Nb", 0.8898, 0.4995, 0.8698], ["B", 0.8772, 0.9998, 0.6072], ["Nb", 0.7849, 0.8179, 0.8497], ["O", 0.5245, 0.0222, 0.8775], ["O", 0.7605, 0.1919, 0.5082], ["O", 0.1456, 0.3115, 0.2635], ["O", 0.8248, 0.8349, 0.2002], ["O", 0.5855, 0.4538, 0.8955], ["B", 0.9748, 0.9153, 0.459], ["Nb", 0.0141, 0.3172, 0.2047], ["O", 0.9884, 0.6574, 0.5642], ["O", 0.761, 0.4263, 0.7786], ["O", 0.9334, 0.3589, 0.884], ["O", 0.696, 0.701, 0.8675], ["O", 0.3983, 0.8423, 0.339], ["O", 0.6981, 0.2392, 0.3359], ["O", 0.0482, 0.8911, 0.9999], ["O", 0.9106, 0.2115, 0.2559], ["O", 0.1978, 0.1494, 0.4818], ["Nb", 0.5302, 0.7213, 0.326], ["O", 0.0066, 0.9958, 0.3965], ["Nb", 0.0375, 0.6756, 0.428], ["Nb", 0.9582, 0.844, 0.1205], ["O", 0.5815, 0.6982, 0.6412], ["O", 0.7796, 0.0093, 0.546], ["O", 0.6419, 0.7368, 0.065], ["O", 0.604, 0.8488, 0.4005], ["Nb", 0.6406, 0.3386, 0.817], ["Nb", 0.2089, 0.9365, 0.7265], ["O", 0.4348, 0.6887, 0.2012], ["O", 0.3813, 0.7854, 0.5474], ["O", 0.6311, 0.9634, 0.021], ["O", 0.0044, 0.2748, 0.0571], ["Nb", 0.6898, 0.8691, 0.1241], ["O", 0.9252, 0.6286, 0.3128], ["O", 0.101, 0.8024, 0.7206], ["O", 0.6858, 0.9304, 0.842], ["O", 0.649, 0.2423, 0.1465], ["O", 0.953, 0.9322, 0.5641], ["O", 0.1889, 0.7343, 0.4302], ["O", 0.2338, 0.6478, 0.9232], ["O", 0.8918, 0.0476, 0.7052], ["O", 0.4847, 0.6384, 0.9112], ["Nb", 0.6229, 0.5956, 0.9697], ["O", 0.2284, 0.7542, 0.1231], ["O", 0.6224, 0.0585, 0.4444], ["Nb", 0.5128, 0.3518, 0.5435], ["Nb", 0.3722, 0.1117, 0.1714], ["Nb", 0.3718, 0.8113, 0.1373], ["O", 0.8307, 0.7816, 0.7045], ["O", 0.4715, 0.2833, 0.3883], ["O", 0.7296, 0.0197, 0.2191], ["O", 0.4649, 0.4883, 0.5671], ["O", 0.7398, 0.2457, 0.8855], ["O", 0.9357, 0.9383, 0.8458], ["B", 0.7236, 0.086, 0.5012], ["Nb", 0.2886, 0.8595, 0.4536], ["Nb", 0.4135, 0.1209, 0.8808], ["O", 0.7833, 0.5501, 0.9616], ["O", 0.168, 0.5276, 0.1266], ["O", 0.4053, 0.8073, 0.9973], ["O", 0.9532, 0.7617, 0.8739], ["O", 0.1848, 0.9303, 0.3575], ["O", 0.5931, 0.447, 0.2616], ["O", 0.5076, 0.0913, 0.2545], ["O", 0.343, 0.9616, 0.1622], ["O", 0.0449, 0.9398, 0.2174], ["O", 0.0164, 0.5564, 0.9583], ["Nb", 0.5251, 0.9684, 0.3525], ["B", 0.7098, 0.2624, 0.444], ["B", 0.9726, 0.0338, 0.79], ["Nb", 0.8948, 0.2246, 0.9436], ["O", 0.6431, 0.6327, 0.2717], ["O", 0.3648, 0.6508, 0.7207], ["O", 0.3108, 0.0636, 0.7735], ["O", 0.9456, 0.578, 0.754], ["O", 0.3914, 0.2502, 0.5597], ["O", 0.6058, 0.5344, 0.1029], ["Nb", 0.4518, 0.6526, 0.591], ["B", 0.6159, 0.9725, 0.9153], ["O", 0.6624, 0.3518, 0.4865], ["O", 0.2299, 0.9337, 0.5815], ["B", 0.9903, 0.8677, 0.907], ["O", 0.8235, 0.1434, 0.0547], ["Nb", 0.5559, 0.2999, 0.2581], ["Nb", 0.1306, 0.6287, 0.0495], ["O", 0.9405, 0.4497, 0.2308], ["O", 0.4315, 0.2666, 0.1702], ["O", 0.3514, 0.1217, 0.0151], ["O", 0.3962, 0.0165, 0.4421]]}, "run_times": ["r²SCAN and HSE06 on the channel's crystal in our DFT code (4 atoms): 11 s on 16 vCPUs (Intel Xeon).", "melt and quench of the insulator on the channel with PET-MAD, 10 runs (286 atoms): 765 to 1,437 s each on 16 vCPUs (AMD EPYC, Intel Xeon).", "r²SCAN relaxation of the stack in our DFT code, 10 runs (376 atoms): 682 to 1,207 s each on 16 vCPUs (Intel Xeon).", "melt, quench and vibrations of the glass with PET-MAD, on its energy's gradient, 6 runs (109 atoms): 3,939 to 4,280 s each on 4 vCPUs (AMD EPYC).", "r²SCAN relaxation of the glass in our DFT code, 6 runs (109 atoms): 266 to 887 s each on 16 vCPUs (AMD EPYC, Intel Xeon).", "levels of the glass in our DFT code, once with HSE06 and twice with dielectric-dependent PBE0, 6 runs (109 atoms): 284 to 439 s each on 16 vCPUs (AMD EPYC)."]}